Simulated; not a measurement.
{"formula": "C4H2F2N2O3", "space_group": "P2_12_12_1", "property": "electric field gradients and quadrupole couplings", "method": {"name": "r²SCAN+rVV10", "program": "dft", "known_error": "In our tests on 74 crystals, 83 quadrupole couplings of various elements lay typically 10% from the measured ones, and within 25% four times in five, though small ones can be far off."}, "notes": ["The gradients are for atoms at rest. Vzz is the tensor's principal value of largest size. A coupling is the size of eQVzz/h, for the isotope's tabulated quadrupole moment Q (Stone, IAEA, INDC(NDS)-0833, 2021). A site's number counts its element's sites in the structure's order.", "Our tests had no ²H, and no ¹⁴N in a molecule. Where water or a CH₃, NH₃ or NH₄ group turns, a measured coupling is an average, and can be far smaller.", "The remaining notes are on the crystal's structure and ground state.", "In a crystal of molecules, the gap in r²SCAN+rVV10 was typically 35 to 45% narrower than by G₀W₀ in our tests."], "structure": {"cell": {"a": 6.437, "b": 7.721, "c": 10.728}, "sites": [["C", "4a", 0.0009, 0.1628, 0.0758], ["C", "4a", 0.1513, 0.2028, 0.1824], ["C", "4a", 0.152, 0.9079, 0.6893], ["C", "4a", 0.1786, 0.884, 0.0507], ["H", "4a", 0.0494, 0.1511, 0.6444], ["H", "4a", 0.0963, 0.4539, 0.528], ["O", "4a", 0.0025, 0.8622, 0.7497], ["O", "4a", 0.1318, 0.7662, 0.4539], ["O", "4a", 0.1826, 0.7426, 0.0012], ["N", "4a", 0.0189, 1.0001, 0.0282], ["N", "4a", 0.1668, 0.0637, 0.6314], ["F", "4a", 0.0425, 0.1668, 0.2893], ["F", "4a", 0.1996, 0.3713, 0.1851]], "relaxed_in": "r²SCAN+rVV10", "starting_structure": "a measured one from the Crystallography Open Database"}, "values": {"sites": {"C1": {"Vzz_1e21_V_per_m2": 3.43, "asymmetry": 0.51}, "C2": {"Vzz_1e21_V_per_m2": -4.43, "asymmetry": 0.79}, "C3": {"Vzz_1e21_V_per_m2": 3.41, "asymmetry": 0.48}, "C4": {"Vzz_1e21_V_per_m2": 2.37, "asymmetry": 0.79}, "H1": {"Vzz_1e21_V_per_m2": 3.07, "asymmetry": 0.21, "isotope": "2H", "quadrupole_coupling_size_MHz": 0.212, "highest_NQR_line_MHz": 0.17}, "H2": {"Vzz_1e21_V_per_m2": 3.22, "asymmetry": 0.19, "isotope": "2H", "quadrupole_coupling_size_MHz": 0.223, "highest_NQR_line_MHz": 0.178}, "O1": {"Vzz_1e21_V_per_m2": -15.5, "asymmetry": 0.02, "isotope": "17O", "quadrupole_coupling_size_MHz": 9.62, "highest_NQR_line_MHz": 2.89}, "O2": {"Vzz_1e21_V_per_m2": -15.4, "asymmetry": 0.04, "isotope": "17O", "quadrupole_coupling_size_MHz": 9.52, "highest_NQR_line_MHz": 2.86}, "O3": {"Vzz_1e21_V_per_m2": -14.3, "asymmetry": 0.28, "isotope": "17O", "quadrupole_coupling_size_MHz": 8.86, "highest_NQR_line_MHz": 2.62}, "N1": {"Vzz_1e21_V_per_m2": -6.78, "asymmetry": 0.37, "Vzz_axis": "at 89° to the line to its nearest atom, an H", "isotope": "14N", "quadrupole_coupling_size_MHz": 3.35, "highest_NQR_line_MHz": 2.82}, "N2": {"Vzz_1e21_V_per_m2": -6.42, "asymmetry": 0.46, "Vzz_axis": "at 89° to the line to its nearest atom, an H", "isotope": "14N", "quadrupole_coupling_size_MHz": 3.17, "highest_NQR_line_MHz": 2.74}, "F1": {"Vzz_1e21_V_per_m2": 28.3, "asymmetry": 0.1}, "F2": {"Vzz_1e21_V_per_m2": 28.3, "asymmetry": 0.1}}}, "ground_state": {"method": "r²SCAN+rVV10", "program": "dft", "energy_above_hull_meV_per_atom": 154, "magnetic_order": "none"}, "notes_on_the_results": {"notes": ["By Löwdin's projections, N1's p orbital along the axis of Vzz holds 1.56 electrons, and the two across it 1.25 each on average; N2's p orbital along the axis of Vzz holds 1.55 electrons, and the two across it 1.25 each on average. These counts move charge from anions to cations, so they compare only between sites with like neighbours, and to about 0.03 electron. In our tests such counts followed large changes of a gradient, but not always those of about 10%.", "The remaining notes are on the crystal's structure and ground state.", "Its volume ends 7% smaller than in the measured structure from which it began. The calculation leaves out thermal and zero-point expansion."]}, "run_times": {"this_property": ["r²SCAN+rVV10 single point with electric field gradients (52 atoms, 72 k-points): 24 s on 16 vCPUs (Intel Xeon).", "r²SCAN+rVV10 single point (52 atoms, 72 k-points): 54 s on 16 vCPUs (Intel Xeon).", "Together these used 21 vCPU-minutes."]}}